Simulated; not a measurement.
{"formula": "Y2Ag7", "space_group": "Cmcm", "property": "optical response and colour of a metal", "method": {"name": "r²SCAN", "program": "dft", "known_error": "In our tests on 21 metals, its reflectance near 633 nm missed the measured one by 4 percentage points in the median, but by 19 to 28 in copper, TiN and AuAl₂, and in an earlier test by 38 in VN."}, "notes": ["The spectrum is that of independent particles, without local fields or spin–orbit coupling. The free electrons' damping isn't calculated, but taken as 0.1 eV. The transitions between bands are smeared by 0.1 eV, and their lifetimes, which would smooth peaks and dips, are left out.", "A reflectance is a flat surface's at normal incidence, and the colour is that of its mirror reflection in daylight. They and ε are means over polarisations. The film is free-standing and has that mean ε, and the sunlight is AM1.5G. The sphere is far smaller than the wavelength, and a value for a range is a mean over photon energy.", "r²SCAN puts the filled d bands of Ag too high, so any transitions from them begin too low, in a true metal by some tenths of an eV.", "The lowest plasmon is taken as the first energy at which ε₁ rises through zero with an ε₂ under 2, or under 5 if that zero is sharp. The strongest peak of energy loss can lie far higher. Over 8 eV ε₁ often grazes zero, so the plasmon can be many eV wide, and another zero could have counted. Its energy hasn't been tested against measurement."], "structure": {"cell": {"a": 9.397, "b": 5.433, "c": 14.087}, "sites": [["Y", "8f", 0, 0.1943, 0.114], ["Ag", "4c", 0, 0.681, 0.25], ["Ag", "8g", 0.2476, 0.9362, 0.25], ["Ag", "16h", 0.1608, 0.3121, 0.5748]], "relaxed_in": "r²SCAN", "starting_structure": "a calculated one from the Alexandria database"}, "values": {"unscreened_plasma_energy_of_free_electrons_eV": 3.29, "least_unscreened_plasma_energy_over_polarisations_eV": 2.79, "polarisation_of_plasmon_and_onset": "along c", "lowest_plasmon_eV": 8.99, "interband_onset_eV": null, "reflectance_percent": {"450 nm": 53, "550 nm": 61, "633 nm": 65, "650 nm": 65}, "permittivity_at_633_nm": {"ε1": -9.3, "ε2": 13}, "interband_ε2": {"0.5 eV": 112, "0.75 eV": 54, "1 eV": 38, "1.25 eV": 27, "1.5 eV": 19, "2 eV": 12, "3 eV": 7.3, "5 eV": 5.9}, "plasmonic_quality_−ε1/ε2_at_633_nm": 0.72, "colour_CIELAB": {"L*": 82, "a*": 0, "b*": 7, "C*": 7}, "sunlight_absorbed_by_an_opaque_piece_percent": 33, "daylight_through_a_10_nm_film_percent": 35, "width_of_hyperbolic_range_eV": 0.0, "absorption_of_a_small_sphere_in_water_um2_per_um3": {"400 to 700 nm": 27, "700 to 1350 nm": 5.2}, "mean_interband_ε2_from_800_to_2500_nm": 44}, "ground_state": {"method": "r²SCAN", "program": "dft", "energy_above_hull_meV_per_atom": 27, "magnetic_order": "none"}, "notes_on_the_results": {"notes": ["The free electrons' plasma energy is 3.29 eV (3.3 along a, 2.8 along b and 3.7 along c). The plasmon is given for light polarised along c, where the crystal conducts best. That polarisation's ε₁ first rises through zero at 3.81 eV, but with an ε₂ of 4.1 that is too damped to count as a plasmon. With such a loss a zero counts only if its width is under a fifth of its energy, and this one's width is 1.44 eV. The lowest zero that is sharp, or has little loss, is the plasmon at 8.99 eV.", "For light polarised along c, the ε₂ of the transitions between bands is already over 1 at 0.3 eV, the lowest energy that is looked at, so no onset is given. A clear window, in which it stays under 1 just above the plasmon, is looked for only where the plasmon lies under 5 eV.", "At 633 nm, by axis, ε is −3.7 + 14i along a, −9.4 + 11i along b and −15 + 13i along c. Depending on the polarisation, it reflects 54% along a, 66% along b and 74% along c, a contrast of 20 points.", "The absorption of a small sphere of it in water has no strong, clear peak between 0.5 and 5 eV, but rises to 70 μm² per μm³ by 5 eV. The sphere's plasmon needs ε₁ near −3.5 and a small ε₂.", "From 3.81 eV to 5.43 eV, ε₁ is negative for one polarisation and positive for another. But to count as hyperbolic it has to be larger in size than ε₂ in both, and no such range is 0.05 eV wide. Within that stretch it comes nearest at 3.96 eV, where ε is −0.74 + 5.4i along a, −0.42 + 6.4i along b and 0.64 + 4.6i along c."]}, "run_times": {"this_property": ["r²SCAN single point with independent-particle optics (18 atoms, 192 k-points, 279 bands, k·p interpolation between the k-points): 2.2 min on 16 vCPUs (Intel Xeon)."]}}